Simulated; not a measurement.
{"formula": "AlP", "crystal": "AlP", "space_group": "F-43m", "property": "how much a point defect lowers the lattice thermal conductivity", "of": {"defect": "Be on Al's site", "site": "4a (0, 0, 0)", "charge": -1, "unpaired_electrons": 0, "guest's_distance_from_that_site_in_r²SCAN_Å": 0.0, "masses_amu": {"Be": 9.0, "Al": 27.0}, "1e20_per_cm3_as_percent_of_the_atoms": 0.2}, "series": ["Defects on Al's site in AlP, at a charge of −1, as scatterers of heat", "Be on Al's site in AlP, at each charge, as a scatterer of heat", "Be on Al's site in different crystals, at a charge of −1, as a scatterer of heat"], "method": {"programs": "VASP 6.6.1 for the forces, phono3py 4.13 for three-phonon scattering and the Boltzmann equation, FourPhonon 1.3 for four-phonon scattering, and our own scripts for the sum over the three lowest branches, isotope scattering (by Tamura's formula), relaxations, force constants and T-matrix", "steps": ["The defect's spin and starting structure were taken from a separate search of ours in VASP, among several structures. By that search's energies in r²SCAN, set against HSE06's band edges, this is its stable charge for Fermi levels from 0.14 to 2.28 eV above the valence-band top, in a gap of 2.28 eV.", "It was relaxed in r²SCAN in supercells of 64 and 216 sites, and from r²SCAN's structure in HSE06 and in PBEsol in 64, each at that method's own lattice constants, in a uniform background charge. Since one k-point can distort a defect in the small supercell, r²SCAN relaxed it there with 4 symmetric ones, and the force that one alone then leaves was taken out of the other two methods' relaxations. Its distances and stretching constants are given for the large supercell in r²SCAN, and for the small one in the other two.", "In each of those, force constants were calculated for the guest and its first neighbours, and for any far-moved or spin-bearing atoms and their neighbours, by moves of ±0.02 Å, with symmetry used for equivalent atoms. In r²SCAN's small supercell that was done for the nearest 17 atoms, out to about the second neighbours, and every method takes the outer ones' part from there. HSE06 and PBEsol take the change from the small supercell to the large one from r²SCAN. Further out, to about 11 Å, the change in the force constants comes from the defect's strain and the pure crystal's third-order constants.", "Each phonon's rate of scattering is the T-matrix's, which holds to all orders for one defect in an endless crystal (after Mingo and others, 2010). It's averaged over the defect's orientations, multiplied by the concentration, and added to the phonon's other rates. A rate that is given for a frequency is a weighted mean over the phonons within about 12% of it, each scaled to it as the fourth power (or within about 20% and as the square, for the pure crystal's). So near a sharp resonance it can be far from the rate at that very frequency. Mass and bonds interfere, so their separate parts don't add up to the whole. A resonance here is a frequency at which one scattering channel's phase shift rises through an odd multiple of π/2, where that channel scatters as strongly as it can. It may be sharp or very broad, and is counted only if the shift goes on by at least 0.1π before it falls back. The shifts are found with the crystal's spectrum smoothed over about 0.2% of its highest frequency, so a resonance that needs a sharper feature of that spectrum, such as a flat band's edge, isn't counted. In 200 tests on coarser grids of frequencies and wavevectors, 96% gave the same result within 3%. In the others the lowest resonance moved by up to 60%, or was found on only one grid.", "The pure crystal was relaxed in each method, at 0 K and with no thermal expansion. HSE06's was relaxed in r²SCAN with the hybrid's change in the forces and stress added, as found in a supercell of 64 atoms.", "Its harmonic force constants come from moving each atom by ±0.02 Å, in r²SCAN in a supercell of 216 atoms. HSE06's and PBEsol's are those, plus the method's own difference from r²SCAN in 64 atoms. Each supercell has one k-point, away from Γ, and a cutoff of 420 eV. The dipoles' long-range part has VASP's Born charges in PBEsol, and the electronic permittivity in r²SCAN from our DFT code. It's multiplied by 1.00 in HSE06 and 0.90 in PBEsol, as fitted to their distant force constants.", "Its third- and fourth-order constants were fitted to the forces in small, randomly shaken supercells, in r²SCAN and in PBEsol. HSE06 has no fit of its own. It takes r²SCAN's, with the third order multiplied by 1.00, the ratio of the two methods' cubic forces in one shaken supercell.", "The conductivity is the lattice's alone, with three-phonon, four-phonon and natural isotope scattering, and is a mean over directions unless one is named. Relaxation times were summed over a mesh of 29,791 wavevectors, except in the three lowest branches, which our own script summed over 6,000 distinct ones that crowd towards Γ. There the three- and four-phonon rates are interpolated, with the three-phonon ones near Γ calculated on meshes two and four times as fine. For longer waves than were calculated, both are taken to fall as the square of the frequency. What the full solution of the Boltzmann equation adds to the relaxation times' result was taken from a mesh of 9,261 wavevectors, and the tunnelling between branches was added."], "known_error": "This method missed our pass mark against measurements at 300 K. For 11 impurities that give few free carriers, r²SCAN's added thermal resistivity is typically off by a factor of 1.6, either way, where the mark was 1.5. The worst three are off by 2.5 to 3, and the conductivity itself typically by 22%. Of 21 pairs of their samples that differ clearly, 15 are in the right order. A twelfth impurity gave no result. It's much worse for dopants that give free carriers. For five in Si, 3C-SiC and GaN, the measured added resistivity is typically four times r²SCAN's, and can be far more, probably because the carriers' own scattering is left out. So these values aren't those of a crystal with that many free carriers. The change in the force constants is cut off beyond the nearest atoms, in every method alike. Against r²SCAN's own forces for a frozen sound wave, on ten dopants, that put the bonds' part of the scattering off by about 10% in the middle of the acoustic band, and by a typical factor of 1.5 (2.7 at worst) at the lowest frequencies tested, either way. Against published calculations of 12 defects, r²SCAN's added resistivity is within 40% for nine. For three shallow dopants it's about two to four times smaller than theirs, which we haven't explained."}, "results": {"r²SCAN": {"mean_conductivity_at_300_K_without_free_carriers_W_per_m_K": {"pure": 107, "1e17 per cm³": 107, "1e18 per cm³": 107, "1e19 per cm³": 104, "1e20 per cm³": 84.3, "1e21 per cm³": 46.6}, "defects_per_cm3_that_lower_it_by": {"a tenth": 3.4e+19, "half": 6.4e+20}, "with_1e20_defects_per_cm3": {"fall_at_300_K_percent": 22, "added_thermal_resistivity_at_300_K_m_K_per_kW": 2.6, "conductivity_at_300_K_with_part_of_the_scattering_W_per_m_K": {"the change of mass alone": 90.5, "the change of the bonds alone": 99.4}, "other_conductivities_W_per_m_K": {"at 200 K": {"pure": 195, "with_defects": 137}, "at 400 K": {"pure": 73.8, "with_defects": 61.4}, "at 600 K": {"pure": 44.3, "with_defects": 39.4}, "with boundaries that limit free paths to 20 nm, at 300 K": {"pure": 14.5, "with_defects": 12.7}, "with boundaries that limit free paths to 100 nm, at 300 K": {"pure": 37.5, "with_defects": 29.6}, "with boundaries that limit free paths to 1000 nm, at 300 K": {"pure": 76.3, "with_defects": 57.5}}, "below_which_half_of_the_heat_is_carried_by_relaxation_times_at_300_K": {"frequency_THz": {"pure": 3.4}, "free_path_nm": {"pure": 190}}, "mean_scattering_rates_of_phonons_at_300_K_per_ns": {"1 THz": {"by_the_defects": 0.017, "by_their_mass_alone": 0.014, "by_their_bonds_alone": 0.003, "in_the_pure_crystal": 2.7}, "1.5 THz": {"by_the_defects": 0.097, "by_their_mass_alone": 0.076, "by_their_bonds_alone": 0.022, "in_the_pure_crystal": 5.5}, "2 THz": {"by_the_defects": 0.35, "by_their_mass_alone": 0.26, "by_their_bonds_alone": 0.096, "in_the_pure_crystal": 6.9}, "3 THz": {"by_the_defects": 2.6, "by_their_mass_alone": 1.7, "by_their_bonds_alone": 0.67, "in_the_pure_crystal": 25}, "4 THz": {"by_the_defects": 14, "by_their_mass_alone": 8.7, "by_their_bonds_alone": 3.8, "in_the_pure_crystal": 40}, "6 THz": {"by_the_defects": 54, "by_their_mass_alone": 41, "by_their_bonds_alone": 4.1, "in_the_pure_crystal": 56}}}, "lowest_resonance": "none up to 7.2 THz, below which over 90% of the pure crystal's heat is carried", "the_guest's_neighbours": [{"to": "4 P", "distance_Å": 2.23, "stretching_constant_eV_per_Å2": 3.4}], "Al's_neighbours_in_the_pure_crystal": [{"to": "4 P", "distance_Å": 2.37, "stretching_constant_eV_per_Å2": 6.3}], "principal_stiffnesses_against_moving_that_atom_alone_eV_per_Å2": {"Be": [7.0, 7.0, 7.0], "Al in the pure crystal": [11.3, 11.3, 11.3]}}, "HSE06": {"mean_conductivity_at_300_K_without_free_carriers_W_per_m_K": {"pure": 107, "1e17 per cm³": 107, "1e18 per cm³": 107, "1e19 per cm³": 103, "1e20 per cm³": 83.8, "1e21 per cm³": 46.2}, "defects_per_cm3_that_lower_it_by": {"a tenth": 3.4e+19, "half": 6.4e+20}, "with_1e20_defects_per_cm3": {"fall_at_300_K_percent": 22, "added_thermal_resistivity_at_300_K_m_K_per_kW": 2.6, "conductivity_at_300_K_with_part_of_the_scattering_W_per_m_K": {"the change of mass alone": 90.6, "the change of the bonds alone": 98.4}, "other_conductivities_W_per_m_K": {"at 200 K": {"pure": 194, "with_defects": 137}, "at 400 K": {"pure": 73.2, "with_defects": 60.9}, "at 600 K": {"pure": 44.3, "with_defects": 39.3}, "with boundaries that limit free paths to 20 nm, at 300 K": {"pure": 14.3, "with_defects": 12.5}, "with boundaries that limit free paths to 100 nm, at 300 K": {"pure": 36.7, "with_defects": 28.8}, "with boundaries that limit free paths to 1000 nm, at 300 K": {"pure": 75.0, "with_defects": 56.3}}, "below_which_half_of_the_heat_is_carried_by_relaxation_times_at_300_K": {"frequency_THz": {"pure": 3.2}, "free_path_nm": {"pure": 220}}, "mean_scattering_rates_of_phonons_at_300_K_per_ns": {"1 THz": {"by_the_defects": 0.018, "by_their_mass_alone": 0.015, "by_their_bonds_alone": 0.0031, "in_the_pure_crystal": 2.7}, "1.5 THz": {"by_the_defects": 0.1, "by_their_mass_alone": 0.078, "by_their_bonds_alone": 0.024, "in_the_pure_crystal": 5.5}, "2 THz": {"by_the_defects": 0.38, "by_their_mass_alone": 0.27, "by_their_bonds_alone": 0.11, "in_the_pure_crystal": 6.8}, "3 THz": {"by_the_defects": 2.9, "by_their_mass_alone": 1.8, "by_their_bonds_alone": 0.85, "in_the_pure_crystal": 24}, "4 THz": {"by_the_defects": 16, "by_their_mass_alone": 9.1, "by_their_bonds_alone": 5.0, "in_the_pure_crystal": 42}, "6 THz": {"by_the_defects": 60, "by_their_mass_alone": 43, "by_their_bonds_alone": 4.0, "in_the_pure_crystal": 55}}}, "lowest_resonance": "none up to 7.2 THz, below which over 90% of the pure crystal's heat is carried", "the_guest's_neighbours": [{"to": "4 P", "distance_Å": 2.23, "stretching_constant_eV_per_Å2": 3.6}], "Al's_neighbours_in_the_pure_crystal": [{"to": "4 P", "distance_Å": 2.37, "stretching_constant_eV_per_Å2": 6.5}], "principal_stiffnesses_against_moving_that_atom_alone_eV_per_Å2": {"Be": [7.4, 7.4, 7.4], "Al in the pure crystal": [11.4, 11.4, 11.4]}}, "PBEsol": {"mean_conductivity_at_300_K_without_free_carriers_W_per_m_K": {"pure": 84.3, "1e17 per cm³": 84.3, "1e18 per cm³": 84.1, "1e19 per cm³": 82.2, "1e20 per cm³": 69.9, "1e21 per cm³": 40.3}, "defects_per_cm3_that_lower_it_by": {"a tenth": 4.9e+19, "half": 8.7e+20}, "with_1e20_defects_per_cm3": {"fall_at_300_K_percent": 17, "added_thermal_resistivity_at_300_K_m_K_per_kW": 2.4, "conductivity_at_300_K_with_part_of_the_scattering_W_per_m_K": {"the change of mass alone": 75.1, "the change of the bonds alone": 78.7}, "other_conductivities_W_per_m_K": {"at 200 K": {"pure": 153, "with_defects": 116}, "at 400 K": {"pure": 57.6, "with_defects": 50.2}, "at 600 K": {"pure": 34.6, "with_defects": 31.7}, "with boundaries that limit free paths to 20 nm, at 300 K": {"pure": 12.0, "with_defects": 10.7}, "with boundaries that limit free paths to 100 nm, at 300 K": {"pure": 28.6, "with_defects": 23.5}, "with boundaries that limit free paths to 1000 nm, at 300 K": {"pure": 57.2, "with_defects": 45.9}}, "below_which_half_of_the_heat_is_carried_by_relaxation_times_at_300_K": {"frequency_THz": {"pure": 2.6}, "free_path_nm": {"pure": 310}}, "mean_scattering_rates_of_phonons_at_300_K_per_ns": {"1 THz": {"by_the_defects": 0.024, "by_their_mass_alone": 0.018, "by_their_bonds_alone": 0.0057, "in_the_pure_crystal": 3.0}, "1.5 THz": {"by_the_defects": 0.14, "by_their_mass_alone": 0.098, "by_their_bonds_alone": 0.044, "in_the_pure_crystal": 6.0}, "2 THz": {"by_the_defects": 0.57, "by_their_mass_alone": 0.35, "by_their_bonds_alone": 0.2, "in_the_pure_crystal": 7.8}, "3 THz": {"by_the_defects": 6.0, "by_their_mass_alone": 3.0, "by_their_bonds_alone": 2.3, "in_the_pure_crystal": 37}, "4 THz": {"by_the_defects": 31, "by_their_mass_alone": 15, "by_their_bonds_alone": 14, "in_the_pure_crystal": 71}, "6 THz": {"by_the_defects": 86, "by_their_mass_alone": 59, "by_their_bonds_alone": 5.8, "in_the_pure_crystal": 87}}}, "lowest_resonance": "none up to 6.7 THz, below which over 90% of the pure crystal's heat is carried", "the_guest's_neighbours": [{"to": "4 P", "distance_Å": 2.21, "stretching_constant_eV_per_Å2": 3.8}], "Al's_neighbours_in_the_pure_crystal": [{"to": "4 P", "distance_Å": 2.37, "stretching_constant_eV_per_Å2": 6.3}], "principal_stiffnesses_against_moving_that_atom_alone_eV_per_Å2": {"Be": [7.4, 7.4, 7.4], "Al in the pure crystal": [10.8, 10.8, 10.8]}}}, "agreement": "At 300 K, 1e20 of these defects per cm³ lower the mean conductivity by 22% in r²SCAN, 22% in HSE06 and 17% in PBEsol. So the methods agree closely on the added resistivity, whose largest value is 1.06 times the smallest. Beside that of the Al that it replaces, the guest's mean stiffness is 38% lower in r²SCAN, 35% lower in HSE06 and 32% lower in PBEsol. In every method the change of mass alone scatters more than that of the bonds. None of them has a resonance in the range that was searched.", "structure": {"host": {"cell_in_Å": {"r²SCAN": {"a": 5.473}, "HSE06": {"a": 5.47}, "PBEsol": {"a": 5.471}}, "sites_in_r²SCAN": [["Al", "4a", 0.0, 0.0, 0.0], ["P", "4c", 0.25, 0.25, 0.25]], "starting_structure": "a measured one from the Crystallography Open Database"}, "the_guest's_place_in_r²SCAN_as_fractions_of_the_cell": [0.0, 0.0, 0.0], "nearby_atoms_in_r²SCAN_in_Å_from_the_guest_with_x_along_a_and_y_in_the_plane_of_a_and_b": [["Be", 0.0, 0.0, 0.0], ["P", 1.29, 1.29, 1.29], ["P", -1.29, -1.29, 1.29], ["P", -1.29, 1.29, -1.29], ["P", 1.29, -1.29, -1.29], ["Al", 2.69, 2.69, 0.02], ["Al", -2.69, -2.69, 0.02], ["Al", -2.69, 0.02, -2.69], ["Al", -0.02, 2.69, -2.69], ["Al", 2.69, 0.02, 2.69], ["Al", -0.02, -2.69, 2.69], ["Al", 2.69, -2.69, -0.02], ["Al", 0.02, -2.69, -2.69], ["Al", 2.69, -0.02, -2.69], ["Al", -2.69, 2.69, -0.02], ["Al", -2.69, -0.02, 2.69], ["Al", 0.02, 2.69, 2.69]]}, "notes": {"on all the methods": ["These values are for this defect alone, spread at random, with no clusters or precipitates. The higher concentrations may be far more than the crystal can dissolve.", "A charged defect comes with free carriers or with other defects that balance its charge, and their own scattering is left out, as is any heat that carriers conduct. For a shallow dopant, the free carriers can scatter more than the dopant does.", "The charge's pull on the ions is included only within the supercell. In 16 tests in r²SCAN, carrying it on to 11 Å by Coulomb's law typically raised the added resistivity by about 10% (from −4 to +21%), so it's probably a little low here, unless other charges screen that pull. The rates at the lowest frequencies typically rose by half, and at most nearly threefold, while some others fell. In 56 more tests it moved the lowest resonance by over 10% in about a tenth, and at most by a factor of two.", "Spin–orbit coupling is left out.", "In r²SCAN, the added resistivity at 1e20 per cm³ changes by 0.11% without the finest mesh of wavevectors, by relaxation times, and by 7.7% if the second neighbours' own force constants come from the strain alone.", "The pure crystal's own force constants and scattering rates were calculated once beforehand, in 86 core-hours, which the runs below leave out.", "VASP prints its BRMIX warning once in a charged cell's first, rough run, since that starts from neutral atoms' density. That one is harmless."]}, "run_times": ["r²SCAN relaxation in VASP, 2 runs (64 to 216 atoms): 248 to 642 s each on 32 vCPUs (Intel Xeon).", "r²SCAN relaxation in VASP (64 atoms): 42 s on 16 vCPUs (AMD EPYC).", "r²SCAN force constants in VASP (64 atoms): 517 s on 16 vCPUs (AMD EPYC).", "the change in the force constants, and the supercell's stability, 4 runs: 1 to 2 s each on 4 vCPUs (AMD EPYC, Intel Xeon).", "r²SCAN force constants in VASP, 2 runs (216 atoms): 838 to 1,497 s each on 32 vCPUs (AMD EPYC, Intel Xeon).", "the T-matrix, and the Boltzmann equation in phono3py, 3 runs: 254 to 351 s each on 16 vCPUs (AMD EPYC).", "the scattering's phase shifts, for any resonances, 3 runs: 64 to 91 s each on 16 vCPUs (AMD EPYC).", "HSE06 relaxation in VASP (64 atoms): 210 s on 16 vCPUs (Intel Xeon).", "HSE06 force constants in VASP (64 atoms): 1,159 s on 16 vCPUs (Intel Xeon).", "PBEsol relaxation in VASP (64 atoms): 73 s on 16 vCPUs (AMD EPYC).", "PBEsol force constants in VASP (64 atoms): 105 s on 16 vCPUs (AMD EPYC)."]}